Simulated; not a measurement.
{"formula": "Li6Pu2O7", "space_group": "P-1", "property": "refractive index and optical absorption", "method": {"name": "r²SCAN by independent particles, moved to HSE06's gap, without excitons, local fields, phonons or spin–orbit coupling", "program": "dft", "known_error": "We have no test on magnets, and in our tests on 54 other crystals with direct gaps over 1.2 eV, it missed the refractive index measured below the gap by 3% on average."}, "notes": ["Spin–orbit coupling, which is left out, splits a partly filled f shell, and may change the gap and this spectrum markedly.", "The onsets share the error of HSE06's gap. We have no test on such magnets, and in our tests on four magnetic dioxides of actinides HSE06 missed the measured gap by 0.3 eV on average.", "The remaining notes are on the crystal's structure and ground state.", "A partly filled 5f shell has several states in r²SCAN, and a calculation can end in one that is up to 0.1 eV per atom above the lowest, with another gap and another ranking of the magnetic orders.", "r²SCAN puts the filled 5f levels of plutonium too high and the empty ones too low, so the real gap may be much wider than r²SCAN's, as it was by 1.5 to 2 eV in our tests of three dioxides.", "r²SCAN can choose the wrong magnetic order, or give one to a crystal that really has none."], "caution": "Some of these results are doubtful; see the notes after them.", "structure": {"cell": {"a": 5.905, "b": 5.649, "c": 5.974, "alpha": 66.88, "beta": 86.46, "gamma": 85.48}, "sites": [["Li", "2i", 0.1714, 0.2116, 0.1602], ["Li", "2i", 0.1279, 0.4129, 0.6655], ["Li", "2i", 0.5286, 0.7674, 0.5724], ["Pu", "2i", 0.3321, 0.7454, 0.0585], ["O", "1a", 0, 0, 0], ["O", "2i", 0.1802, 0.4308, 0.3422], ["O", "2i", 0.34, 0.5032, 0.8378], ["O", "2i", 0.4515, -0.008, 0.2481]], "relaxed_in": "r²SCAN", "starting_structure": "a calculated one from the Open Quantum Materials Database"}, "values": {"refractive_index_at_long_wavelengths": 1.86, "electronic_permittivity": 3.47, "refractive_index_at_589_nm": 1.92, "refractive_index_at_589_nm_by_polarisation": {"at 26° from c": 1.77, "at 29° from a": 1.93, "at 16° from b": 2.03}, "birefringence_at_long_wavelengths": 0.209, "birefringence_at_589_nm": 0.259, "abbe_number": 19, "onset_of_direct_absorption_at_1_per_μm_eV": 3.21, "onset_above_band_gap_eV": 0.22, "onset_of_direct_absorption_at_10_per_μm_eV": 3.29, "direct_absorption_at_589_nm_per_μm": 0, "efficiency_of_an_ideal_solar_cell_0.5_μm_thick_by_direct_absorption_percent": 2.6}, "ground_state": {"method": "r²SCAN", "program": "dft", "energy_above_hull_meV_per_atom": 44, "magnetic_order": "antiferromagnetic"}, "notes_on_the_results": {"notes": ["Every transition is moved up by 2.09 eV, which makes the least direct gap 3.16 eV, as in HSE06. The band gap in HSE06 is 2.99 eV, and without phonons nothing is absorbed between the two.", "The transition across r²SCAN's least direct gap is forbidden or nearly so: its Kane energy 2|p|²/m is under 0.01 eV. No transition at that point up to 3.0 eV higher has a mean Kane energy of 1 eV.", "Some polarisation reaches 1 per μm at 3.17 eV, and at 3.62 eV all of them do, a spread of 0.46 eV. The first polarisation lies at 30° from b and the last at 33° from c, 81° apart.", "Up to 10 eV, the mean ε₂, smoothed by 0.1 eV, has peaks of 1.0 at 3.8 eV, 1.0 at 4.2 eV and 3.9 at 7.9 eV.", "Sunlight (AM1.5G) offers 1.9 mA/cm² above the band gap of 2.99 eV, of which a film 500 nm thick on a mirror, with no reflection at its front, absorbs 1.1 by direct transitions. With only the radiative loss of a perfect absorber with that gap, a film's efficiency would be 2.6%. That is as uncertain as the absorption near the edge.", "The shift exceeds the gap that it corrects, so the strength of the absorption near the edge is uncertain. Where that absorption is strong, the index is uncertain too, even at long wavelengths. In a magnet one shift for all transitions is crude, and those within an ion's own shell, which colour many such crystals, are missing. With Pu, spin–orbit coupling could lower the edge by anything from almost nothing to about 1.2 eV, and no value from this spectrum is corrected for that. If p, d or f levels of Pu form a band edge, spin–orbit coupling mixes them, which can brighten a weak or forbidden transition, though not one that parity forbids, and can shrink the spread between polarisations. r²SCAN misplaces the f levels of Pu, so the transitions from or to them are unreliable.", "The remaining notes are on the crystal's structure and ground state.", "The crystal's relaxation moved far from the starting structure.", "The ground state's moments on plutonium are the spins alone, without the orbital moments that spin–orbit coupling brings. The real moments on plutonium, and their order, may be quite different, or they may vanish."]}, "run_times": {"this_property": ["HSE06 single point with band energies, 2 runs (30 atoms, 24 k-points, bands at 5 k-points, spin-polarised): 25 to 26 min each on 16 vCPUs (Intel Xeon).", "PBEsol+U single point, 2 runs (30 atoms, 12 k-points, spin-polarised): 51 to 65 s each on 4 vCPUs (Intel Xeon).", "PBEsol+U search for the lowest filling of the orbitals (30 atoms, 12 k-points, spin-polarised, light settings): 5.2 min on 4 vCPUs (Intel Xeon).", "r²SCAN single point with independent-particle optics, 2 runs (30 atoms, 120 k-points, spin-polarised): 2.0 min (1 k-point for the optics, 86 empty bands) and 18 min (130 empty bands, k·p interpolation between the k-points) on 16 vCPUs (Intel Xeon).", "Together these used 19 vCPU-hours."]}}